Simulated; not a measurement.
{"formula": "MnAu14Sb", "space_group": "Amm2", "property": "relaxed structure and formation energy", "method": {"name": "r²SCAN", "program": "dft", "known_error": "On magnetic metals in our tests, it missed measured formation enthalpies by 0.08 eV per atom and volumes by 2% on average. Its competing phases and elements may have used any of our builds. Put on one zero, their energies agreed within 0.13 meV per atom in nine of ten, but about one magnetic run in fifty ended in another state."}, "notes": ["A learned potential took the relaxation's first steps, and DFT finished it. No distortion of lower symmetry was looked for, except any that an order of spins or orbitals brings, so the crystal may be unstable against one.", "The values with spin–orbit coupling rest on a further run, with no atom moved and the spins started along c. All the others leave it out.", "The hull is built from a list of measured and predicted phases of these elements, in the same method. Most of those were relaxed by a learned potential and then loosely by DFT, which in a few left the potential's cell as it was.", "In our tests the cohesive energies of 22 transition metals missed by 0.4 eV per atom on average, and a compound carries its elements' errors in proportion.", "The states at the Fermi level are averaged over about 0.1 eV.", "A label such as Au1 counts that element's sites, in the structure's order.", "The formation energy is relative to antiferromagnetic δ-Mn (lower in r²SCAN than its usual form), fcc Au and rhombohedral Sb.", "Our list of phases has no other structure of this formula, so none was compared.", "r²SCAN can give a metal moments that are too large, or that the real one lacks, and can choose the wrong order."], "values": {"formation_energy_eV_per_atom": -0.01, "energy_above_hull_meV_per_atom": 58, "cohesive_energy_eV_per_atom": 3.37, "band_gap_eV": 0.0, "states_at_fermi_level_per_eV_per_atom": 0.29, "unenhanced_sommerfeld_coefficient_mJ_per_K2_per_mol_of_atoms": 0.69, "density_g_per_cm3": 17.06, "volume_Å3_per_atom": 17.86, "magnetic_order": "antiferromagnetic", "kind_of_order_is_decided_in_this_method": true, "net_moment_μB_per_formula_unit": 0.0, "formation_energy_with_spin_orbit_eV_per_atom": -0.008, "band_gap_with_spin_orbit_eV": 0.0, "states_at_fermi_level_with_spin_orbit_per_eV_per_atom": 0.31, "dimensions_of_bonding": 3, "is_polar": true, "nearest_neighbours_Å": {"Au–Au": 2.88, "Mn–Au": 2.89, "Au–Sb": 2.93}, "neighbours": {"Mn": "10 Au at 2.89 to 2.94 Å and 2 Sb at 2.93 Å [anticuboctahedron]", "Au1 and Au6": "12 Au at 2.88 to 2.97 Å [anticuboctahedron]", "Au2": "12 Au at 2.92 to 2.99 Å [anticuboctahedron]", "Au3": "1 Mn at 2.89 Å and 11 Au at 2.90 to 2.99 Å [cuboctahedron]", "Au4": "11 Au at 2.88 to 2.97 Å and 1 Sb at 3.02 Å [cuboctahedron]", "Au5": "8 Au at 2.90 to 2.97 Å, 2 Sb at 2.93 and 2.94 Å and 2 Mn at 2.93 and 2.94 Å [anticuboctahedron]", "Au7": "10 Au at 2.88 to 2.98 Å, 1 Mn at 2.92 Å and 1 Sb at 2.94 Å [cuboctahedron]", "Sb": "10 Au (2 at 2.93, 6 at 2.94 and 2 at 3.02 Å) and 2 Mn at 2.93 Å [anticuboctahedron]"}, "lowest_mixture_of_other_formulas": [{"formula": "Au", "share_of_atoms": 0.594}, {"formula": "MnAu4", "space_group": "I4/m", "share_of_atoms": 0.312, "formation_energy_eV_per_atom": -0.199, "structure_is_from": "the Materials Project"}, {"formula": "AuSb2", "space_group": "Pa-3", "share_of_atoms": 0.094, "formation_energy_eV_per_atom": -0.059, "structure_is_from": "the Materials Project"}], "energy_above_that_mixture_meV_per_atom": 58}, "structure": {"cell": {"a": 9.594, "b": 5.863, "c": 10.159}, "sites": [["Mn", "2a", 0, 0, 0], ["Au", "2b", 0.5, 0, 0.1636], ["Au", "2b", 0.5, 0, 0.6658], ["Au", "4c", 0.2444, 0, 0.8339], ["Au", "4c", 0.2568, 0, 0.3301], ["Au", "4d", 0, 0.2481, 0.2511], ["Au", "4e", 0.5, 0.2477, 0.9149], ["Au", "8f", 0.25, 0.2454, 0.0816], ["Sb", "2a", 0, 0, 0.5012]], "relaxed_in": "r²SCAN", "before_relaxation": {"source": "a calculated one from the Alexandria database", "space_group": "Amm2", "cell": {"a": 9.516, "b": 5.938, "c": 10.39}, "sites": [["Mn", "2a", 0, 0, 0], ["Au", "2b", 0.5, 0, 0.1654], ["Au", "2b", 0.5, 0, 0.6667], ["Au", "4c", 0.245, 0, 0.8349], ["Au", "4c", 0.2554, 0, 0.3311], ["Au", "4d", 0, 0.2483, 0.2519], ["Au", "4e", 0.5, 0.2481, 0.9164], ["Au", "8f", 0.2489, 0.2446, 0.0822], ["Sb", "2a", 0, 0, 0.5019]]}}, "run_times": {"relaxation_and_ground_state": ["The learned potential PET-OMat, first guess at the structure, which DFT may not use (16 atoms): 6 s on 4 vCPUs (AMD EPYC).", "r²SCAN single point (16 atoms, 32 k-points, spin-polarised): 77 s on 4 vCPUs (Intel Xeon).", "r²SCAN single point, 11 runs (spin-polarised): from 28 s (16 atoms, 120 k-points, light settings) to 4.2 min (32 atoms, 240 k-points) on 16 vCPUs (Intel Xeon), summing to 16 min.", "r²SCAN relaxation (16 atoms, 128 k-points, spin-polarised, 6 steps): 92 s on 16 vCPUs (Intel Xeon).", "r²SCAN single point with band energies (32 atoms, 240 k-points, bands at 111 k-points, spin-polarised): 13 min on 16 vCPUs (Intel Xeon).", "r²SCAN single point with density of states (32 atoms, 45 k-points, 360-point k-mesh for the density of states, spin-polarised): 2.9 min on 16 vCPUs (Intel Xeon).", "r²SCAN+SOC single point with density of states (32 atoms, 45 k-points, 360-point k-mesh for the density of states): 6.0 min on 16 vCPUs (AMD EPYC).", "Together these used 11 vCPU-hours."]}}